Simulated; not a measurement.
{"formula": "PrSn2", "space_group": "Cmmm", "property": "Mössbauer parameters", "of": {"nucleus": "119Sn"}, "method": {"name": "r²SCAN", "program": "our DFT code", "known_error": "In our tests its isomer shifts missed 27 measured ones by 0.12 mm/s on average, and its splittings were typically a quarter off, and too large for tin(II)."}, "notes": ["The parameters are for atoms at rest. Velocities are for the γ ray of 23.87 keV. The splitting has the sign of eQVzz, for the excited level's tabulated quadrupole moment Q of −132 mb (Stone, IAEA, INDC(NDS)-0833, 2021). A site's number counts its element's sites in the structure's order.", "The isomer shift is against CaSnO₃ or SnO₂, from the density at the nucleus by a straight line that is fitted to the measured shifts of 27 sites. How well it ranks similar crystals hasn't been tested. Any hyperfine field from the 4f moments of Pr is left out.", "Spin–orbit coupling is left out, which can move the gradients at and beside Sn. In our tests it moved some heavy elements' by next to nothing, and Bi's in Bi₂Se₃ by over half.", "Where the asymmetry is near 1, the signs and Vzz's axis say little.", "The remaining notes are on the crystal's structure and ground state.", "Pr is calculated as trivalent, with its 4f electrons held in the core, so their moment and levels are left out. Its PAW file is pslibrary's, regenerated with an added f projector that was set by agreement with VASP.", "The ground state's values with spin–orbit coupling are our DFT code's without it, plus the changes that VASP finds in r²SCAN, since our DFT code can't add it with our PAW files that hold 4f electrons in the core."], "structure": {"cell": {"a": 4.484, "b": 16.769, "c": 4.571}, "sites": [["Pr", "4i", 0, 0.3574, 0], ["Sn", "2a", 0, 0, 0], ["Sn", "2c", 0.5, 0, 0.5], ["Sn", "4j", 0, 0.1912, 0.5]], "relaxed_in": "r²SCAN", "starting_structure": "a calculated one from the Materials Project"}, "values": {"sites": {"Sn1": {"isomer_shift_mm_per_s": 2.25, "quadrupole_splitting_mm_per_s": -2.09, "Vzz_1e21_V_per_m2": 22.7, "asymmetry": 0.84, "Vzz_axis": "along c"}, "Sn2": {"isomer_shift_mm_per_s": 2.24, "quadrupole_splitting_mm_per_s": -1.95, "Vzz_1e21_V_per_m2": 20.9, "asymmetry": 0.89, "Vzz_axis": "along a"}, "Sn3": {"isomer_shift_mm_per_s": 2.24, "quadrupole_splitting_mm_per_s": -1.67, "Vzz_1e21_V_per_m2": 18.1, "asymmetry": 0.85, "Vzz_axis": "along b"}}, "mean_isomer_shift_mm_per_s": 2.24}, "ground_state": {"method": "r²SCAN", "program": "our DFT code", "energy_above_hull_meV_per_atom": 0, "magnetic_order_without_4f_moments": "none"}, "notes_on_the_results": {"notes": ["By Löwdin's projections, Sn1's valence shell holds 1.46 s and 2.62 p electrons, of which the p orbital along the axis of Vzz holds 0.72 electrons, and the two across it 0.95 each on average; Sn2's valence shell holds 1.47 s and 2.61 p electrons, of which the p orbital along the axis of Vzz holds 0.72 electrons, and the two across it 0.94 each on average; Sn3's valence shell holds 1.46 s and 2.72 p electrons, of which the p orbital along the axis of Vzz holds 0.77 electrons, and the two across it 0.97 each on average. These counts move charge from anions to cations, so they compare only between sites with like neighbours, and to about 0.03 electron. In our tests such counts followed large changes of a gradient, but not always those of about 10%. In a few test crystals an s electron was worth about +3.6 mm/s of shift, and a p electron −0.4."]}, "run_times": {"this_property": ["Our DFT code, r²SCAN single point with electric field gradients (6 atoms, 2,400 k-points): 14 s on 16 vCPUs (AMD EPYC).", "Our DFT code, r²SCAN single point with electric field gradients (6 atoms, 1,050 k-points): 22 s on 4 vCPUs (AMD EPYC).", "Our DFT code, r²SCAN single point (6 atoms, 540 k-points): 14 s on 4 vCPUs (AMD EPYC).", "Together these used 6.1 vCPU-minutes."]}}